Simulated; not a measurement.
{"formula": "Zr4N", "space_group": "Cmce", "property": "phonon spectrum", "method": {"name": "harmonic phonons by finite displacements in r²SCAN", "program": "The DFT code for the forces and phonopy 4.13 for the interpolation, with our own scripts for the force constants and sums", "known_error": "In our tests on crystals that r²SCAN makes metals without moments, the entropy at 298 K was typically 2% from the measured one and at worst 13% too low (13 crystals), the highest optical frequency at Γ, without any longitudinal shift, typically 4% and at worst 14% (14), and the zone's boundary wasn't tested."}, "notes": ["The force constants are from frozen waves at 6 distinct wavevectors, on a superlattice that is at least 10 Å across.", "The electrons are smeared by 0.15 eV, which weakens any anomaly that comes from the Fermi surface.", "The sums over the modes are given whether or not the crystal survives to each temperature, and leave out anharmonicity, thermal expansion and the electrons' part.", "The k-points can move a metal's low modes far: in our tests a denser mesh raised one by half in one metal, and made a large imaginary one real in another.", "An instability that the Fermi surface causes between the calculated wavevectors could be missed, as could a weak one to a uniform strain.", "The Debye temperature is that of a Debye spectrum with the same mean frequency, and can lie far from the usual one, which rests on the sound waves.", "The dispersion's lines are in the reciprocal axes of the conventional cell, and run from Γ up to the wave that doubles the primitive cell. A point with * is interpolated, which is least sure for the lowest branches, and can make a real mode imaginary.", "Wavevectors q are in the reciprocal axes of the conventional cell. After ≡ comes the shortest equivalent one."], "structure": {"cell": {"a": 6.465, "b": 11.485, "c": 5.259}, "sites": [["Zr", "8e", 0.25, 0.0726, 0.25], ["Zr", "8f", 0, 0.1668, 0.77], ["N", "4a", 0, 0, 0]], "relaxed_in": "r²SCAN", "starting_structure": "a calculated one from the Alexandria database"}, "values": {"has_imaginary_modes": false, "highest_frequency_cm-1": 535, "optical_frequencies_at_gamma_cm-1": [71, 108, 117, 122, 123, 137, 162, 163, 165, 166, 171, 180, 184, 184, 185, 188, 190, 196, 211, 218, 267, 463, 472, 474, 507, 518, 535], "frequencies_at_zone_boundary_cm-1": {"q = (1, 0, 0) ≡ (0, 1, 0)": [51, 59, 83, 109, 124, 126, 129, 144, 146, 150, 153, 154, 156, 162, 177, 182, 184, 186, 186, 188, 192, 195, 226, 279, 462, 470, 479, 503, 506, 535], "q = (1/2, 1/2, 0)": [78, 78, 91, 91, 124, 124, 139, 139, 144, 144, 160, 160, 162, 162, 172, 172, 186, 186, 192, 192, 200, 200, 240, 240, 469, 469, 492, 492, 524, 524], "q = (0, 0, 1/2)": [89, 89, 93, 93, 143, 143, 143, 143, 149, 149, 153, 153, 165, 165, 171, 171, 180, 180, 198, 198, 209, 209, 244, 244, 477, 477, 502, 502, 522, 522], "q = (1, 0, 1/2) ≡ (0, 1, 1/2)": [102, 102, 113, 113, 124, 124, 127, 127, 153, 153, 159, 159, 174, 174, 174, 174, 178, 178, 200, 200, 200, 200, 256, 256, 474, 474, 495, 495, 521, 521], "q = (1/2, 1/2, 1/2)": [107, 107, 119, 119, 122, 122, 128, 128, 142, 142, 160, 160, 165, 165, 176, 176, 189, 189, 199, 199, 202, 202, 243, 243, 474, 474, 496, 496, 526, 526]}, "dispersion_cm-1": {"(ζ, 0, 0)": {"ζ = 0": [0, 0, 0, 71, 108, 117, 122, 123, 137, 162, 163, 165, 166, 171, 180, 184, 184, 185, 188, 190, 196, 211, 218, 267, 463, 472, 474, 507, 518, 535], "ζ = 1/2*": [76, 76, 98, 99, 108, 127, 135, 136, 138, 153, 160, 162, 164, 167, 172, 175, 185, 187, 188, 192, 195, 205, 236, 244, 466, 471, 491, 495, 523, 525], "ζ = 1": [51, 59, 83, 109, 124, 126, 129, 144, 146, 150, 153, 154, 156, 162, 177, 182, 184, 186, 186, 188, 192, 195, 226, 279, 462, 470, 479, 503, 506, 535]}, "(0, ζ, 0)": {"ζ = 0": [0, 0, 0, 71, 108, 117, 122, 123, 137, 162, 163, 165, 166, 171, 180, 184, 184, 185, 188, 190, 196, 211, 218, 267, 463, 472, 474, 507, 518, 535], "ζ = 1/2*": [34, 39, 79, 81, 116, 117, 123, 130, 145, 152, 154, 166, 166, 171, 174, 180, 185, 186, 187, 191, 191, 206, 223, 273, 466, 471, 473, 505, 512, 535], "ζ = 1": [51, 59, 83, 109, 124, 126, 129, 144, 146, 150, 153, 154, 156, 162, 177, 182, 184, 186, 186, 188, 192, 195, 226, 279, 462, 470, 479, 503, 506, 535]}, "(0, 0, ζ)": {"ζ = 0": [0, 0, 0, 71, 108, 117, 122, 123, 137, 162, 163, 165, 166, 171, 180, 184, 184, 185, 188, 190, 196, 211, 218, 267, 463, 472, 474, 507, 518, 535], "ζ = 1/4*": [53, 53, 88, 89, 111, 126, 128, 135, 146, 159, 159, 163, 165, 171, 173, 180, 182, 187, 190, 193, 203, 209, 225, 261, 469, 475, 484, 511, 514, 531], "ζ = 1/2": [89, 89, 93, 93, 143, 143, 143, 143, 149, 149, 153, 153, 165, 165, 171, 171, 180, 180, 198, 198, 209, 209, 244, 244, 477, 477, 502, 502, 522, 522]}}, "density_of_states": {"bin_width_cm-1": 40, "percent_of_modes": [0, 3, 13, 21, 31, 8, 4, 0, 0, 0, 0, 7, 8, 4]}, "mean_frequency_cm-1": 227, "mean_frequency_by_element_cm-1": {"Zr": 163, "N": 480}, "debye_temperature_of_the_mean_frequency_K": 435, "widest_gap_cm-1": 183, "branch_groups": [{"branches": 24, "range_cm-1": [0, 279], "kinetic_energy_percent": {"Zr": 99}}, {"branches": 6, "range_cm-1": [462, 535], "kinetic_energy_percent": {"N": 95}}], "zero_point_energy_meV_per_atom": 42.1, "vibrational_free_energy_meV_per_atom": {"50 K": 42, "100 K": 39, "200 K": 24, "298 K": -1, "600 K": -117, "1000 K": -331}, "vibrational_entropy_J_per_K_mol_atoms": {"50 K": 2.0, "100 K": 8.4, "200 K": 20.0, "298 K": 28.4, "600 K": 44.7, "1000 K": 57.1}, "isochoric_heat_capacity_J_per_K_mol_atoms": {"50 K": 5.2, "100 K": 13.3, "200 K": 19.7, "298 K": 22.1, "600 K": 24.1, "1000 K": 24.6}, "isochoric_specific_heat_at_298_K_J_per_g_K": 0.292, "mean_on_site_force_constant_N_per_m": {"Zr": 162, "N": 195}, "rms_displacement_along_one_axis_at_298_K_Å": {"Zr": 0.069, "N": 0.07}, "rms_displacement_along_one_axis_at_0_K_Å": {"Zr": 0.036, "N": 0.053}, "rms_displacement_by_axis_at_298_K_Å": {"Zr": {"a": 0.069, "b": 0.067, "c": 0.069}, "N": {"a": 0.068, "b": 0.072, "c": 0.069}}}, "ground_state": {"method": "r²SCAN", "program": "dft", "energy_above_hull_meV_per_atom": 0, "magnetic_order": "none"}, "notes_on_the_results": {"notes": ["The zone's boundary is listed only where a wave doubles the cell. The softest mode there has 97% of its kinetic energy on Zr, and moves the atoms mostly along a. Zr moves furthest."]}, "run_times": {"this_property": ["r²SCAN single point (10 atoms, 384 k-points): 32 s on 4 vCPUs (Intel Xeon).", "r²SCAN single point, 45 runs: from 14 s (10 atoms, 384 k-points) to 2.3 min (20 atoms, 192 k-points) on 16 vCPUs, summing to 49 min.", "phonopy, phonon spectrum and thermal properties from given force constants (10 atoms): 1 s on 4 vCPUs (AMD EPYC).", "phonopy, phonon density of states from given force constants (10 atoms): 1 s on 4 vCPUs (AMD EPYC).", "phonopy, phonon dispersion from given force constants (10 atoms): 1 s on 4 vCPUs (AMD EPYC).", "Together these used 13 vCPU-hours."]}}